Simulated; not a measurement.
{"formula": "MnNiAu", "space_group": "Cmcm", "property": "relaxed structure and formation energy", "method": {"name": "r²SCAN", "program": "our DFT code", "known_error": "On magnetic metals in our tests, it missed measured formation enthalpies by 0.08 eV per atom and volumes by 2% on average. Its competing phases and elements may have used any of our builds. Put on one zero, their energies agreed within 0.13 meV per atom in nine of ten, but about one magnetic run in fifty ended in another state."}, "notes": ["A learned potential took the relaxation's first steps, and DFT finished it. No distortion of lower symmetry was looked for, except any that an order of spins or orbitals brings, so the crystal may be unstable against one.", "The values with spin–orbit coupling rest on a further run, with no atom moved and the spins started along c. All the others leave it out. In our tests on six compounds, our DFT code and VASP differed by 0.01 eV per atom on average in the coupling's effect on the formation energy.", "The hull is built from a list of measured and predicted phases of these elements, in the same method. Most of those were relaxed by a learned potential and then loosely by DFT, which in a few left the potential's cell as it was.", "In our tests the cohesive energies of 22 transition metals missed by 0.4 eV per atom on average, and a compound carries its elements' errors in proportion.", "The states at the Fermi level are averaged over about 0.1 eV.", "The formation energy is relative to antiferromagnetic δ-Mn (lower in r²SCAN than its usual form), ferromagnetic fcc Ni and fcc Au.", "Our list of phases has no other structure of this formula, so none was compared.", "r²SCAN can give a metal moments that are too large, or that the real one lacks, and can choose the wrong order.", "r²SCAN's large moments on Mn made several metals' volumes over 5% too large in our tests."], "structure": {"cell": {"a": 3.82, "b": 11.363, "c": 3.907}, "sites": [["Mn", "4c", 0, 0.1013, 0.25], ["Ni", "4c", 0, 0.7486, 0.25], ["Au", "4c", 0, 0.4094, 0.25]], "relaxed_in": "r²SCAN", "before_relaxation": {"source": "a calculated one from the Alexandria database", "space_group": "Cmcm", "cell": {"a": 3.839, "b": 11.453, "c": 3.935}, "sites": [["Mn", "4c", 0, 0.1034, 0.25], ["Ni", "4c", 0, 0.7494, 0.25], ["Au", "4c", 0, 0.4109, 0.25]]}}, "values": {"formation_energy_eV_per_atom": -0.203, "energy_above_hull_meV_per_atom": 68, "cohesive_energy_eV_per_atom": 3.97, "band_gap_eV": 0.0, "states_at_fermi_level_per_eV_per_atom": 0.38, "unenhanced_sommerfeld_coefficient_mJ_per_K2_per_mol_of_atoms": 0.89, "density_g_per_cm3": 12.16, "volume_Å3_per_atom": 14.13, "magnetic_order": "antiferromagnetic", "kind_of_order_is_decided_in_this_method": true, "net_moment_μB_per_formula_unit": 0.0, "formation_energy_with_spin_orbit_eV_per_atom": -0.222, "band_gap_with_spin_orbit_eV": 0.0, "states_at_fermi_level_with_spin_orbit_per_eV_per_atom": 0.38, "dimensions_of_bonding": 3, "is_polar": false, "nearest_neighbours_Å": {"Mn–Ni": 2.54, "Ni–Au": 2.64}, "neighbours": {"Mn": "4 Ni (2 at 2.54 and 2 at 2.59 Å), 6 Au (4 at 2.73 and 2 at 2.90 Å) and 2 Mn at 3.02 Å [cuboctahedron]", "Ni": "4 Mn (2 at 2.54 and 2 at 2.59 Å), 4 Au (2 at 2.64 and 2 at 2.65 Å) and 4 Ni at 2.73 Å [cuboctahedron]", "Au": "4 Ni (2 at 2.64 and 2 at 2.65 Å), 6 Mn (4 at 2.73 and 2 at 2.90 Å) and 2 Au at 2.84 Å [cuboctahedron]"}, "lowest_mixture_of_other_formulas": [{"formula": "Mn2Au3", "space_group": "I4/mmm", "share_of_atoms": 0.556, "formation_energy_eV_per_atom": -0.326, "structure_is_from": "Alexandria"}, {"formula": "MnNi3", "space_group": "Pm-3m", "share_of_atoms": 0.444, "formation_energy_eV_per_atom": -0.203, "structure_is_from": "the Materials Project"}], "energy_above_that_mixture_meV_per_atom": 68}, "run_times": {"relaxation_and_ground_state": ["The learned potential PET-OMat, first guess at the structure, which DFT may not use (6 atoms): 12 s on 4 vCPUs (AMD EPYC).", "Our DFT code, r²SCAN single point, 8 runs (6 atoms, spin-polarised): from 9 s (120 k-points) to 41 s (972 k-points) on 4 vCPUs (AMD EPYC), summing to 3.1 min.", "Our DFT code, r²SCAN single point, 8 runs (12 atoms, spin-polarised): from 11 s (270 k-points, light settings) to 24 s (486 k-points) on 16 vCPUs (AMD EPYC), summing to 2.2 min.", "Our DFT code, r²SCAN relaxation, 4 runs (spin-polarised, 5 steps): from 11 s (6 atoms, 480 k-points) to 29 s (12 atoms, 486 k-points) on 16 vCPUs (AMD EPYC), summing to 77 s.", "Our DFT code, r²SCAN single point with band energies (12 atoms, 486 k-points, bands at 219 k-points, spin-polarised): 38 s on 16 vCPUs (AMD EPYC).", "Our DFT code, r²SCAN single point with density of states (12 atoms, 120 k-points, 960-point k-mesh for the density of states, spin-polarised): 20 s on 16 vCPUs (AMD EPYC).", "Our DFT code, r²SCAN+SOC single point with density of states (12 atoms, 120 k-points, 960-point k-mesh for the density of states): 70 s on 16 vCPUs (AMD EPYC).", "Together these used 1.7 vCPU-hours."]}}